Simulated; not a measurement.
{"step": "Sc(MeCp)3* → Sc(cyclo[C(CH2)CHCHCHCH])(MeCp)2* + H*", "covered_by": "Al*, 31 in the cell, or 15.3 a nm²", "abbreviations": {"MeCp": "methylcyclopentadienyl, C6H7"}, "face": "Al₃Sc(111)", "about": "Part of a network of reactions for the thermal atomic layer deposition of Al3Sc on itself. The slab was cut from the crystal at rev-vdW-DF2's lattice (a = 4.094 Å), and is 7.3 Å thick, with its lowest 50% of atoms held and Al and Sc outermost. In rev-vdW-DF2 it had the lowest surface energy of 9 endings of 5 low-index faces that aren't polar, each in its smallest cell, at chemical potentials midway between those of the film's equilibria with its two neighbouring solids. In rev-vdW-DF2's tests of this slab with Cl, CO and an adatom, a finer k-mesh than the energies' moved an energy of adsorption by up to 0.03 eV (2.3%), a wider cell (where the site was the same) by 0.04 eV (2.8%), and more held layers by 0.11 eV (7.6%), where the percentages are of those energies' mean size.", "method": "Plane-wave PAW DFT in our DFT code. rev-vdW-DF2 made the structures and vibrations, from starts that learned potentials proposed, and r²SCAN+rVV10, optB88-vdW and RPBE are single points on those structures. optB88-vdW is close kin to rev-vdW-DF2, so their agreement shows little. RPBE has no dispersion, so it binds large fragments too weakly, to the slab and to each other. A star marks what is adsorbed. Energies are electronic, with no zero-point energy unless they say so. PET-MAD ran with D3 dispersion. The slab is Al84Sc28, with its lowest 56 atoms held, in a cell of 2.03 nm² by 32.5 Å, with a dipole correction. Its k-mesh is 2×2 shifted for structures and 2×2 shifted for energies, which are extrapolated from a Gaussian smearing of 0.2 eV. Each energy had a search for lower electronic states. rev-vdW-DF2's also tested for a magnet, and the other methods have spin only where it found one. In a bond or a structure the slab's atoms are marked (s) and the layer's (l), and z is from the slab's highest atom under the layer alone. Atoms count as bonded within 1.22 times the sum of their covalent radii plus 0.1 Å, and hollows of different stacking aren't told apart. Wavenumbers are with the slab held still, so by the reduced mass the stretch of a bond to one of its atoms is too low, by up to about half where that atom is much the lighter. The layer is held still too, so the stretch of a heavy atom's bond to one of its light atoms can be several times too low. The layer serves as the surface. Its atoms stay near their places in the lowest arrangement found in which all touch the slab, and none of the slab's moves by over about 1.8 Å. Each energy is taken against that layer alone. Whatever the equation names is added to the whole layer. Whether such a layer would form, or last at a process's temperature, isn't tested here. Each reactant and product is at its lowest found, in a cell of its own with the whole layer. But Sc(MeCp)3* was sought by landing the free molecule, so a lower form may lie behind a barrier. A path may pass through such a form, and the values still count from the given one.", "the_layer_alone_in_rev-vdW-DF2": {"copies_by_their_bonds": {"Al to 2 Al and 1 Sc": 12, "Al to 2 Al": 6, "Al to 1 Al": 6, "Al to 1 Al and 1 Sc": 6, "Al to 1 Sc": 1}, "contacts_of_bonding_length_between_copies": {"Al–Al": 93}}, "search": "The learned potential PET-MAD began 18 scans and 40 guesses with the bonds half made, and refined the lowest. DFT tried 3 of its lowest paths, and a lower one may exist. Moves between sites are taken to be faster than the step.", "known_errors": ["Against 15 barriers of small molecules on Ru, Rh, Ir and NiAl, derived from measurements (three are those of functionals that match molecular beams, one of them RPBE), the mean absolute error was 0.41 eV (46% of the mean size) in rev-vdW-DF2, 0.50 (55%) in r²SCAN+rVV10, 0.35 (39%) in optB88-vdW and 0.16 (18%) in RPBE. On average rev-vdW-DF2 put the 7 from the gas 0.56 eV (77%) too low, the 5 splittings on the surface 0.29 eV (31%) too low and the 3 recombinations 0.28 eV (22%) too high. In rev-vdW-DF2, 29 differences between them of over 0.2 eV (0.87 on average) were 58% off, and 86% had the right sign. So rev-vdW-DF2 missed our pass mark (0.2 eV and 25%, with differences under 50% off and 85% right in sign). RPBE met it. Trends between faces are barely tested. No measured case had a halogen, a precursor or a large ligand, or was on Mo or a silicide.", "In all 26 whole reactions that were checked against tabulated enthalpies (of metal halides, carbonyls and RuO₄), all four methods put the way from the gaseous precursor to the film too far uphill, by a mean 1.6 to 1.9 eV a molecule (47% to 57% of the mean size). Their spread doesn't show this error, and how it's shared among the steps is unknown.", "That check is of clean faces. Among spectators only two values were checked, water's binding among O on Ru and CO's barrier to burning among O on Rh (with 0.44 of a layer, against the measured 0.5), and the mean absolute error was 0.18 eV (20% of the mean size) in rev-vdW-DF2, 0.33 (37%) in r²SCAN+rVV10, 0.18 (21%) in optB88-vdW and 0.27 (30%) in RPBE. These are too few for a pass.", "A lower arrangement may exist. A fragment that is no step's reactant has seldom had such a start.", "Of 161 random states and tops on covered faces, a search twice as long from another seed found one lower by over 0.1 eV for 29 (18%), by 1.12 eV at most, and only a higher one for 25. It found one for 1 of the 2 that had none.", "In 14 random cases with no spin in the narrower cells, VASP's r²SCAN+rVV10 gave the saddles' heights over their two ends within 0.008 eV of this program's on average (1.0% of their mean size), and 0.04 eV at worst."], "outcome": "The top is a saddle that was converged on DFT's forces, with a negative curvature along its mode. DFT relaxations from its two sides gave the structures before and after it. Those could stop at 0.05 eV/Å, so either may be a shelf and no true minimum.", "top_above_the_reactants_eV": {"covered": {"rev-vdW-DF2": 1.07, "r²SCAN+rVV10": 1.14, "optB88-vdW": 1.08, "RPBE": 1.19, "range": "0.12 eV, 11% of their mean size (0.07 eV without RPBE)"}, "clean": {"rev-vdW-DF2": 1.21, "r²SCAN+rVV10": 1.26, "optB88-vdW": 1.23, "RPBE": 1.27}}, "top_above_the_free_molecule_eV": {"covered": {"rev-vdW-DF2": -0.37, "r²SCAN+rVV10": -0.14, "optB88-vdW": -0.61, "RPBE": 1.2, "range": "1.81 eV, 312% of their mean size (0.47 eV without RPBE)", "signs": "differ, but only by RPBE's"}, "clean": {"rev-vdW-DF2": -0.42, "r²SCAN+rVV10": -0.38, "optB88-vdW": -0.48, "RPBE": 1.13}}, "rise_of_the_top_from_the_clean_face_eV": {"rev-vdW-DF2": 0.05, "r²SCAN+rVV10": 0.24, "optB88-vdW": -0.13, "RPBE": 0.07, "range": "0.37 eV, 302% of their mean size (0.37 eV without RPBE)", "signs": "differ"}, "rates": {"about": "By transition-state theory, at kT/h over the highest in free energy of the top and the two sides, with no tunnelling, diffusion or count of equivalent paths. Where two fragments meet, a constant is per site, and is to be multiplied by both coverages. The adsorbate's atoms vibrate harmonically on a rigid slab, with imaginary modes and those under 50 cm⁻¹ raised to that, which understates the entropy of what is loosely bound. They leave out the layer's own vibrations and the entropy of its arrangements. The products apart have no energy here, so no rise to them is counted.", "°C": [200, 300, 400], "forward": {"rev-vdW-DF2_zero_point_change_to_the_top_eV": -0.19, "rev-vdW-DF2_prefactor_over_the_top_at_300_°C_per_s": "1.9e+12", "log10_rate_constant_per_s": {"rev-vdW-DF2": [2.8, 4.5, 5.7], "r²SCAN+rVV10": [2.1, 3.9, 5.2], "optB88-vdW": [2.8, 4.5, 5.7], "RPBE": [1.5, 3.5, 4.8], "range": [1.3, 1.0, 0.9], "range_without_RPBE": [0.7, 0.6, 0.5]}}, "from_the_gas": {"about": "Of an ideal gas that is trapped at every collision, and then either leaves or takes this step, on 15 sites a nm².", "collisions_per_site_and_s_at_10_Pa": [4800.0, 4400.0, 4000.0], "log10_chance_per_collision": {"rev-vdW-DF2": [-1.2, -2.1, -2.6], "r²SCAN+rVV10": [-3.6, -4.1, -4.3], "optB88-vdW": [0.0, -0.3, -0.9], "RPBE": [-18.0, -15.9, -14.4], "range": [18.0, 15.6, 13.5], "range_without_RPBE": [3.6, 3.8, 3.4]}}}, "in_rev-vdW-DF2": {"apart": {"Sc(MeCp)3*": "C to 1 Al"}, "along_the_path": {"before": {"eV_against_the_top_on_the_structures_mesh": -0.75, "parting_C28–H31_Å": 1.1, "bonded": "C to 1 Al"}, "top": {"eV_against_the_top_on_the_structures_mesh": 0.0, "parting_C28–H31_Å": 1.62, "bonded": "H to 1 Al; C to 1 Al"}, "after": {"eV_against_the_top_on_the_structures_mesh": -0.65, "parting_C28–H31_Å": 3.06, "bonded": "H to 2 Al; C to 1 Al"}}, "at_the_top": {"bonds_to_the_slab_Å": {"H31–Al(l)": [1.87], "C33–Al(l)": [2.11]}, "own_bonds_Å": {"Sc1–C6": 2.53, "C2–C6": 1.5, "Sc1–C7": 2.47, "C6–C7": 1.42, "Sc1–C9": 2.45, "C7–C9": 1.42, "Sc1–C11": 2.49, "C9–C11": 1.42, "Sc1–C13": 2.53, "C6–C13": 1.42, "C11–C13": 1.42, "Sc1–C19": 2.47, "C15–C19": 1.5, "Sc1–C20": 2.45, "C19–C20": 1.42, "Sc1–C22": 2.46, "C20–C22": 1.42, "Sc1–C24": 2.46, "C22–C24": 1.42, "Sc1–C26": 2.47, "C19–C26": 1.42, "C24–C26": 1.42, "Sc1–C28": 2.6, "Sc1–C32": 2.57, "C28–C32": 1.43, "C32–C33": 1.47, "C33–C35": 1.47, "C35–C37": 1.38, "Sc1–C39": 2.57, "C32–C39": 1.43, "C37–C39": 1.44}, "bader_charge_e": -1.02, "bader_charges_e": {"Sc1": 1.66, "C2": 0.03, "C6": -0.12, "C7": -0.16, "C9": -0.15, "C11": -0.15, "C13": -0.16, "C15": 0.04, "C19": -0.13, "C20": -0.16, "C22": -0.15, "C24": -0.17, "C26": -0.14, "C28": -0.23, "C32": -0.1, "C33": -0.49, "C35": -0.11, "C37": -0.05, "C39": -0.22}, "work_function_eV": {"the_layer_alone": 4.22, "with_it": 3.6}, "wavenumbers_cm-1": "1080i 24 34 38 45 53 62 66 75 94 100 103 112 138 149 153 170 195 234 249 262 290 316 325 327 337 345 360 397 424 558 589 604 606 611 613 625 626 629 647 717 734 757 768 770 775 782 789 819 830 841 843 844 862 869 870 902 910 925 927 964 966 984 999 1009 1015 1024 1026 1030 1045 1047 1058 1061 1081 1088 1194 1223 1226 1229 1231 1237 1295 1347 1352 1362 1366 1367 1380 1381 1385 1398 1401 1423 1435 1436 1449 1454 1462 1482 1486 2924 2935 2972 2985 2994 3011 3022 3029 3078 3101 3110 3116 3117 3118 3124 3127 3128 3134 3140 3142", "structure_Å": "Sc1 0.00 0.00 7.56; C2 -1.01 -3.20 6.30; H3 -1.81 -3.96 6.26; H4 -0.17 -3.65 6.86; H5 -0.68 -3.04 5.26; C6 -1.51 -1.94 6.93; C7 -1.64 -1.68 8.32; H8 -1.35 -2.37 9.11; C9 -2.23 -0.40 8.49; H10 -2.48 0.07 9.44; C11 -2.46 0.15 7.20; H12 -2.90 1.12 6.99; C13 -2.00 -0.79 6.24; H14 -2.04 -0.68 5.16; C15 -0.11 2.39 10.10; H16 -0.24 3.16 9.32; H17 -1.10 2.08 10.45; H18 0.40 2.87 10.95; C19 0.69 1.22 9.59; C20 1.77 1.29 8.67; H21 2.12 2.20 8.18; C22 2.28 -0.02 8.48; H23 3.11 -0.30 7.83; C24 1.51 -0.91 9.28; H25 1.64 -1.99 9.35; C26 0.54 -0.13 9.97; H27 -0.20 -0.52 10.66; C28 1.27 -0.46 5.34; H29 0.34 -1.03 5.32; H30 2.19 -1.01 5.57; H31 1.35 -0.81 3.76; C32 1.24 0.96 5.53; C33 2.39 1.87 5.57; H34 3.38 1.53 5.91; C35 1.87 3.20 5.89; H36 2.48 4.08 6.04; C37 0.49 3.13 5.93; H38 -0.19 3.98 6.05; C39 0.08 1.77 5.71; H40 -0.94 1.49 5.44; Al(l) 1.54 0.28 2.26; Al(l) 2.72 2.32 3.54"}}, "notes": ["Sc(MeCp)3* is taken as it lands from the gas, with no full bond from its Sc to the slab. A form with one may be much lower, and may be the one in which it lands on another face.", "The two faces' tops are bound in unlike ways, so their difference includes a change of path."], "doubts": ["Some of these results are doubtful; see the notes after them."], "notes_on_the_results": {"doubts": ["Sc(MeCp)3* moves distant atoms of the slab or the layer by up to 0.98 Å, so its energy may include a change of the face itself.", "The top moves distant atoms of the slab or the layer by up to 1.32 Å, so its energy may include a change of the face itself."]}, "run_times": ["a search for a fragment's layers with the learned potential PET-MAD (147 atoms): 6,110 s on 16 vCPUs (AMD EPYC).", "anneals by molecular dynamics, and relaxations with a learned potential, and not DFT, 2 runs (143 to 144 atoms): 109 to 143 s each on one shared H100.", "relaxations with a learned potential, and not DFT, 2 runs (143 to 144 atoms): 2 s each on one shared H100.", "rev-vdW-DF2 relaxation of a slab in our DFT code, 8 runs (143 to 144 atoms): 79 to 552 s each on 16 vCPUs (AMD EPYC, Intel Xeon).", "rev-vdW-DF2 single point on a slab in our DFT code, with a search for lower electronic states, 4 runs (143 to 183 atoms): 164 to 376 s each on 16 vCPUs (AMD EPYC, Intel Xeon).", "a search for a fragment's poses with the learned potential PET-MAD (183 atoms): 3,438 s on 16 vCPUs (Intel Xeon).", "a search for a step's saddles with the learned potential PET-MAD (183 atoms): 1,904 s on 16 vCPUs (AMD EPYC).", "rev-vdW-DF2 search for a saddle and its ends in our DFT code, with the learned potential PET-MAD choosing the steps (183 atoms): 10,839 s on 16 vCPUs (Intel Xeon).", "r²SCAN+rVV10 single point on a slab in our DFT code, with a search for lower electronic states, 2 runs (143 to 183 atoms): 171 to 204 s each on 16 vCPUs (AMD EPYC).", "optB88-vdW single point on a slab in our DFT code, with a search for lower electronic states, 2 runs (143 to 183 atoms): 75 to 134 s each on 16 vCPUs (AMD EPYC, Intel Xeon).", "RPBE single point on a slab in our DFT code, with a search for lower electronic states, 2 runs (143 to 183 atoms): 57 to 80 s each on 16 vCPUs (AMD EPYC).", "rev-vdW-DF2 force constants of an adsorbate by finite differences in our DFT code, 7 runs (183 atoms): 1,229 to 3,588 s each on 16 vCPUs (AMD EPYC, Intel Xeon)."]}